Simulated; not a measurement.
{"molecule": "Ti(SiMe3)Cl3", "what": "How trichloro(trimethylsilyl)titanium ionises, takes up an electron and breaks into ions, in the gas", "formula": "C3H9Cl3SiTi", "ligands": {"SiMe3": "trimethylsilyl"}, "about": "Each species is calculated as one molecule in vacuum, in its lowest form found. Molecules are chosen to fill series, and some have never been made.", "series": ["The ions of M(SiMe3)Cl3, in the gas", "The ions of TiCl3X, in the gas", "Ions by the loss of SiMe3 from M(SiMe3)Cl3, in the gas", "Ions by the loss of X from TiCl3X, in the gas", "Ions by the loss of Cl from M(SiMe3)Cl3, in the gas", "Ions by the loss of Cl from TiCl3X, in the gas"], "method": {"program": "PySCF 2.15.1, with density fitting. Our own code converges most of its orbitals, by direct minimisation, moves the atoms, and does some of its sums in a faster order.", "structures": "Relaxed in ωB97X-D3(BJ) and def2-TZVP (def2-SVP on C and H past 12 atoms), with core potentials beyond Kr, and with diffuse s and p functions for an anion. Differences of its forces gave the harmonic vibrations. Hirshfeld's charges and spins rest on spherical, spin-restricted Hartree–Fock atoms in their ground configurations, with fractional fillings.", "search": "A neutral's shapes, conformers and spins were searched with the learned potential OrbMol-v2, and then with DFT. Each ion was relaxed in its likely spins, first in def2-SVP, from the neutral's structure, from forms that the potential proposed and, with up to 8 atoms, from stretched and bent ones. It's the lowest form that any start reached, even if its bonds changed. Other isomers weren't searched for, and may lie lower.", "energies": "Differences of single points on those structures, with all electrons and scalar relativity (X2C), in x2c-TZVPPall with diffuse s, p and d functions (on H, x2c-TZVPall with a diffuse s). Each electronic state is the lowest found in ωB97X-D3(BJ), and the other methods start from it. Open shells are unrestricted, and so is a singlet where that was found to lower it. The main method is ωB97M-V, whose VV10 term is added after convergence, and B2GP-PLYP is a double hybrid. Each species has the spin that is lowest in ωB97M-V, unless all three other functionals put another lower. PBE0, and r²SCAN more so, tend to spread a hole or an extra electron too widely, which makes such ions too stable. An anion counts only if it holds its electron, in ωB97M-V and at its own structure, since the energy of one that doesn't depends on the basis.", "shared_terms": "Every method's value includes the same spin–orbit shift, from two-component X2C with Boettger's screening, in a split-valence basis, with 30% exact and 70% non-collinear Slater exchange, whose spin part is scaled where a transition metal's spin would otherwise change. In tests that scaling itself lowered a state by up to 0.14 eV (2% of an ionisation energy), and which states had it isn't recorded. The shift can also miss much of a degenerate level's lowering, which matters most in small radicals of heavy metals. Adiabatic values and thresholds are for 0 K, with the same unscaled zero-point energies. Vertical ones have none. An affinity is positive where the anion lies below the neutral.", "neutrals_whose_search_was_refined_in_PBE0-D3(BJ)_in_dft": ["Ti(SiMe3)Cl3", "TiCl3", "SiMe3"]}, "checks_against_measurements": ["On 24 measured vertical ionisation energies of transition metals' compounds (d⁰ and d¹⁰ halides and oxides, metallocenes and two carbonyls), ωB97M-V is off by a mean of 0.22 eV (2.3%), which passes the limit of 5% that was set beforehand, as do its trends. It had no case like this one, so this counts as unchecked.", "On 23 measured adiabatic ionisation energies of transition metals' compounds (small oxides, carbonyls, Cp compounds and three monofluorides), ωB97M-V is off by a mean of 0.22 eV (2.9%), which passes the limit of 5% that was set beforehand, as do its trends. It had no case like this one, so this counts as unchecked.", "On 36 measured adiabatic electron affinities of transition metals' compounds (mostly oxides and carbonyls, with only two halides), ωB97M-V is off by a mean of 0.20 eV (9.8%), which passes the limit of 12% that was set beforehand, as do its trends. It had no case like this one, so this counts as unchecked.", "On 14 measured vertical detachment energies (two thirds of them of metal halides' closed-shell anions), ωB97M-V is off by a mean of 0.13 eV (2.7%), but that is too few to judge. It gave no value for 1 more. Its mean signed error is -2.0%, and its largest is 0.22 eV. Its differences between related molecules are 17% off, and 5 of the 5 that are clearly not zero have the right sign. The other methods' mean errors are PBE0-D3(BJ) 11.1% on 14, r²SCAN-D4 15.0% on 14, B2GP-PLYP-D3(BJ) 5.4% on 14, CCSD(T) 1.2% on 14.", "On 16 measured thresholds of dissociative ionisation (of halomethanes, three hydrides and three carbonyls), ωB97M-V is off by a mean of 0.25 eV (2.1%), which passes the limit of 3% that was set beforehand, as do its trends. It had no case like this one, so this counts as unchecked.", "Vertical affinities and the other thresholds have no check of their own."], "check_of_the_search": "120 of these molecules, of up to 25 atoms, were drawn at random and calculated again from other starts, with twice the search. Of 63 main-group ones, 59 kept their ionisation energies and adiabatic affinity within 0.05 eV (about 0.5% of an ionisation energy), and in 1 a value changed by over 0.2 eV or only one search found the ion. Of 57 with a transition metal, 54 kept their ionisation energies and adiabatic affinity within 0.05 eV (about 0.5% of an ionisation energy), and in none a value changed by over 0.2 eV or only one search found the ion.", "check_in_a_second_code": "Psi4 1.11 repeated ωB97M-V's single points for 56 small molecules drawn at random, from its own first guess and with no search for the electronic state. Of 99 adiabatic ionisation energies and affinities, 88 agree within 0.02 eV (about 0.2% of an ionisation energy, or 1% of an affinity), and 9 differ by over 0.1 eV. In 8 of those Psi4's total energies are the higher, as they would be if it stopped in a higher state. The median difference is 0.3 meV. ", "doubts": ["For 53 smaller compounds of Ti(IV), ωB97M-V's adiabatic affinities were a median 0.24 eV (14%) above CCSD(T)'s, its covalent bond energies 0.31 eV (8%) below, and its thresholds of attachment 0.37 eV (15%) below. The double hybrid's medians were within about 0.1 eV.", "Some of these results are doubtful; see the notes after them."], "ionisation": {"vertical_ionisation_energy": {"eV": {"ωB97M-V": 8.72, "PBE0-D3(BJ)": 8.47, "r²SCAN-D4": 8.27, "B2GP-PLYP-D3(BJ)": 8.66}, "agreement": "They agree on its sign, and span 0.45 eV (5% of ωB97M-V's).", "of_which_eV": {"spin–orbit": 0.0}}, "adiabatic_ionisation_energy": {"the_ion_is": "rearranged", "eV": {"ωB97M-V": 6.75, "PBE0-D3(BJ)": 6.8, "r²SCAN-D4": 7.02, "B2GP-PLYP-D3(BJ)": 7.01}, "agreement": "They agree on its sign, and span 0.27 eV (4% of ωB97M-V's).", "of_which_eV": {"zero-point": 0.02, "spin–orbit": 0.0}}, "the_ion's_relaxation_from_the_neutral's_structure_in_ωB97M-V_eV": -2.0, "the_orbital_that_is_emptied_in_ωB97M-V": {"percent_on": {"Ti 3d": 47, "Si 3p": 26, "C 2p": 9, "Ti 4s": 6, "H 1s": 5, "beyond the free atoms' filled and partly filled shells": 4}, "rms_radius_Å": 1.8, "without_that_electron_it_is_a": "doublet"}, "notes": ["Ti(SiMe3)Cl3⁺ has 1 new Ti–C contact at a bonding distance (2.42 Å) and 1 new Si–Cl contact at a bonding distance (2.17 Å).", "A spectrum is unlikely to show the adiabatic value, since that form is so unlike the neutral, and a barrier may lie between them."]}, "attachment": {"vertical_electron_affinity": {"eV": {"ωB97M-V": 1.77, "PBE0-D3(BJ)": 1.7, "r²SCAN-D4": 1.45, "B2GP-PLYP-D3(BJ)": 1.54}, "agreement": "They agree on its sign, and span 0.32 eV (18% of ωB97M-V's).", "of_which_eV": {"spin–orbit": 0.0}}, "adiabatic_electron_affinity": {"eV": {"ωB97M-V": 2.4, "PBE0-D3(BJ)": 2.3, "r²SCAN-D4": 2.08, "B2GP-PLYP-D3(BJ)": 2.14}, "agreement": "They agree on its sign, and span 0.32 eV (13% of ωB97M-V's).", "of_which_eV": {"zero-point": 0.06, "spin–orbit": 0.0}}, "anion's_vertical_detachment_energy": {"eV": {"ωB97M-V": 2.85, "PBE0-D3(BJ)": 2.7, "r²SCAN-D4": 2.38, "B2GP-PLYP-D3(BJ)": 2.55}, "agreement": "They agree on its sign, and span 0.47 eV (16% of ωB97M-V's).", "of_which_eV": {"spin–orbit": 0.0}}, "the_ion's_relaxation_from_the_neutral's_structure_in_ωB97M-V_eV": -0.58, "the_extra_electron's_orbital_in_the_relaxed_anion_in_ωB97M-V": {"percent_on": {"Ti 3d": 83, "Cl 3p": 10, "beyond the free atoms' filled and partly filled shells": 6}, "rms_radius_Å": 1.2, "without_that_electron_it_is_a": "singlet"}}, "breaking": {"a_threshold_is": "The least energy that an electron has to bring, for two parts at rest in their lowest forms. An ion can appear later than that, since no barrier or rate of breaking is calculated, and attachment happens only at the molecule's resonances, which aren't calculated either. A negative threshold means that the step gives out energy. To break a bond into neutrals or an ion pair, an electron usually has to excite the molecule first, which can take several eV more than the energy given. Only the breaks that are listed were calculated, and another, such as one within a ligand or the loss of H2 or HX, may need less.", "breaks": [{"parts": [{"species": "TiCl3", "name": "titanium trichloride", "spins": {"TiCl3": "doublet", "TiCl3⁺": "singlet", "TiCl3⁻": "triplet"}, "in_ωB97M-V_eV": {"adiabatic ionisation energy": 9.18, "adiabatic electron affinity": 2.18}}, {"species": "SiMe3", "name": "trimethylsilyl radical", "spins": {"SiMe3": "doublet", "SiMe3⁺": "singlet", "SiMe3⁻": "singlet"}, "in_ωB97M-V_eV": {"adiabatic ionisation energy": 6.05, "adiabatic electron affinity": 0.92}}], "thresholds": [{"bond dissociation energy at 0 K": "Ti(SiMe3)Cl3 → TiCl3 + SiMe3", "eV": {"ωB97M-V": 1.9, "PBE0-D3(BJ)": 1.83, "r²SCAN-D4": 1.89, "B2GP-PLYP-D3(BJ)": 2.09}, "agreement": "They agree on its sign, and span 0.26 eV (14% of ωB97M-V's).", "of_which_eV": {"zero-point": -0.06, "spin–orbit": 0.0}}, {"dissociative ionisation": "e⁻ + Ti(SiMe3)Cl3 → TiCl3⁺ + SiMe3 + 2 e⁻", "eV": {"ωB97M-V": 11.07, "PBE0-D3(BJ)": 10.81, "r²SCAN-D4": 10.56, "B2GP-PLYP-D3(BJ)": 10.85}, "agreement": "They agree on its sign, and span 0.51 eV (5% of ωB97M-V's).", "of_which_eV": {"zero-point": -0.04, "spin–orbit": 0.0}, "dissociation_energy_of_Ti(SiMe3)Cl3⁺_into_these_in_ωB97M-V_eV": 4.33}, {"dissociative ionisation": "e⁻ + Ti(SiMe3)Cl3 → TiCl3 + SiMe3⁺ + 2 e⁻", "eV": {"ωB97M-V": 7.94, "PBE0-D3(BJ)": 8.07, "r²SCAN-D4": 8.18, "B2GP-PLYP-D3(BJ)": 8.25}, "agreement": "They agree on its sign, and span 0.31 eV (4% of ωB97M-V's).", "of_which_eV": {"zero-point": -0.08, "spin–orbit": 0.0}, "dissociation_energy_of_Ti(SiMe3)Cl3⁺_into_these_in_ωB97M-V_eV": 1.2}, {"dissociative attachment": "e⁻ + Ti(SiMe3)Cl3 → TiCl3⁻ + SiMe3", "eV": {"ωB97M-V": -0.28, "PBE0-D3(BJ)": -0.21, "r²SCAN-D4": 0.05, "B2GP-PLYP-D3(BJ)": 0.09}, "agreement": "They disagree on its sign, and span 0.37 eV (132% of ωB97M-V's).", "of_which_eV": {"zero-point": -0.09, "spin–orbit": 0.0}, "dissociation_energy_of_Ti(SiMe3)Cl3⁻_into_these_in_ωB97M-V_eV": 2.12}, {"dissociative attachment": "e⁻ + Ti(SiMe3)Cl3 → TiCl3 + SiMe3⁻", "eV": {"ωB97M-V": 0.97, "PBE0-D3(BJ)": 1.11, "r²SCAN-D4": 1.2, "B2GP-PLYP-D3(BJ)": 1.32}, "agreement": "They agree on its sign, and span 0.35 eV (36% of ωB97M-V's).", "of_which_eV": {"zero-point": -0.12, "spin–orbit": 0.0}, "dissociation_energy_of_Ti(SiMe3)Cl3⁻_into_these_in_ωB97M-V_eV": 3.38}, {"ion pair": "e⁻ + Ti(SiMe3)Cl3 → TiCl3⁻ + SiMe3⁺ + e⁻", "eV": {"ωB97M-V": 5.76, "PBE0-D3(BJ)": 6.03, "r²SCAN-D4": 6.34, "B2GP-PLYP-D3(BJ)": 6.25}, "agreement": "They agree on its sign, and span 0.58 eV (10% of ωB97M-V's).", "of_which_eV": {"zero-point": -0.11, "spin–orbit": 0.0}}]}, {"parts": [{"species": "Ti(SiMe3)Cl2", "name": "dichloro(trimethylsilyl)titanium", "spins": {"Ti(SiMe3)Cl2": "doublet", "Ti(SiMe3)Cl2⁺": "triplet", "Ti(SiMe3)Cl2⁻": "triplet"}, "in_ωB97M-V_eV": {"adiabatic ionisation energy, to Ti(SiMe3)Cl2⁺ (rearranged)": 6.55, "adiabatic electron affinity": 2.03}, "notes": ["Ti(SiMe3)Cl2⁺ has 1 new Ti–C contact at a bonding distance (2.43 Å) and 1 new Si–Cl contact at a bonding distance (2.16 Å)."]}, {"species": "Cl", "name": "chlorine atom", "spins": {"Cl": "doublet", "Cl⁺": "triplet", "Cl⁻": "singlet"}, "in_ωB97M-V_eV": {"adiabatic ionisation energy": 12.99, "adiabatic electron affinity": 3.59}}], "thresholds": [{"bond dissociation energy at 0 K": "Ti(SiMe3)Cl3 → Ti(SiMe3)Cl2 + Cl", "eV": {"ωB97M-V": 4.39, "PBE0-D3(BJ)": 4.44, "r²SCAN-D4": 4.72, "B2GP-PLYP-D3(BJ)": 4.64}, "agreement": "They agree on its sign, and span 0.33 eV (8% of ωB97M-V's).", "of_which_eV": {"zero-point": -0.06, "spin–orbit": -0.04}}, {"dissociative ionisation": "e⁻ + Ti(SiMe3)Cl3 → Ti(SiMe3)Cl2⁺ (rearranged) + Cl + 2 e⁻", "eV": {"ωB97M-V": 10.94, "PBE0-D3(BJ)": 11.11, "r²SCAN-D4": 11.54, "B2GP-PLYP-D3(BJ)": 11.35}, "agreement": "They agree on its sign, and span 0.60 eV (5% of ωB97M-V's).", "of_which_eV": {"zero-point": -0.03, "spin–orbit": -0.04}, "dissociation_energy_of_Ti(SiMe3)Cl3⁺_into_these_in_ωB97M-V_eV": 4.19}, {"dissociative ionisation": "e⁻ + Ti(SiMe3)Cl3 → Ti(SiMe3)Cl2 + Cl⁺ + 2 e⁻", "eV": {"ωB97M-V": 17.38, "PBE0-D3(BJ)": 17.42, "r²SCAN-D4": 17.74, "B2GP-PLYP-D3(BJ)": 17.53}, "agreement": "They agree on its sign, and span 0.36 eV (2% of ωB97M-V's).", "of_which_eV": {"zero-point": -0.06, "spin–orbit": -0.01}, "dissociation_energy_of_Ti(SiMe3)Cl3⁺_into_these_in_ωB97M-V_eV": 10.63}, {"dissociative attachment": "e⁻ + Ti(SiMe3)Cl3 → Ti(SiMe3)Cl2⁻ + Cl", "eV": {"ωB97M-V": 2.37, "PBE0-D3(BJ)": 2.52, "r²SCAN-D4": 2.88, "B2GP-PLYP-D3(BJ)": 2.8}, "agreement": "They agree on its sign, and span 0.51 eV (22% of ωB97M-V's).", "of_which_eV": {"zero-point": -0.1, "spin–orbit": -0.04}, "dissociation_energy_of_Ti(SiMe3)Cl3⁻_into_these_in_ωB97M-V_eV": 4.77}, {"dissociative attachment": "e⁻ + Ti(SiMe3)Cl3 → Ti(SiMe3)Cl2 + Cl⁻", "eV": {"ωB97M-V": 0.81, "PBE0-D3(BJ)": 0.92, "r²SCAN-D4": 1.15, "B2GP-PLYP-D3(BJ)": 1.14}, "agreement": "They agree on its sign, and span 0.34 eV (42% of ωB97M-V's).", "of_which_eV": {"zero-point": -0.06, "spin–orbit": 0.0}, "dissociation_energy_of_Ti(SiMe3)Cl3⁻_into_these_in_ωB97M-V_eV": 3.21}, {"ion pair": "e⁻ + Ti(SiMe3)Cl3 → Ti(SiMe3)Cl2⁺ (rearranged) + Cl⁻ + e⁻", "eV": {"ωB97M-V": 7.35, "PBE0-D3(BJ)": 7.59, "r²SCAN-D4": 7.97, "B2GP-PLYP-D3(BJ)": 7.84}, "agreement": "They agree on its sign, and span 0.62 eV (8% of ωB97M-V's).", "of_which_eV": {"zero-point": -0.03, "spin–orbit": 0.0}}]}], "notes": ["In ωB97M-V the lowest dissociative ionisation here is e⁻ + Ti(SiMe3)Cl3 → TiCl3 + SiMe3⁺ + 2 e⁻, at 7.94 eV. It's the lowest in the other methods too.", "In ωB97M-V the lowest dissociative attachment here is e⁻ + Ti(SiMe3)Cl3 → TiCl3⁻ + SiMe3, at -0.28 eV. It's the lowest in the other methods too."]}, "structures": [{"species": "Ti(SiMe3)Cl3", "spin": "singlet", "in_ωB97X-D3(BJ)": {"parts": [{"part": "Ti", "count": 1, "Hirshfeld_charge_e": 0.33}, {"part": "SiMe3", "count": 1, "distances_Å": {"Ti–Si": 2.513}, "Hirshfeld_charge_e": 0.11}, {"part": "Cl", "count": 3, "distances_Å": {"Ti–Cl": 2.186}, "Hirshfeld_charge_e": -0.14}], "angles_degrees": {"Cl–Ti–Cl": [119], "Cl–Ti–Si": [95]}, "zero_point_energy_eV": 3.172, "atoms_Å": "Ti 0.000 0.000 0.000; C -0.529 3.267 -1.286; Si 0.585 1.809 -1.643; C 2.385 2.236 -1.376; C 0.288 1.118 -3.355; H -1.589 2.997 -1.409; H -0.300 4.089 -1.986; H -0.382 3.638 -0.261; H 2.558 2.607 -0.354; H 3.031 1.361 -1.540; H 2.689 3.026 -2.084; H 0.920 0.237 -3.542; H -0.764 0.825 -3.488; H 0.530 1.883 -4.111; Cl 1.457 -1.433 -0.777; Cl -2.088 -0.157 -0.628; Cl 0.499 1.181 1.770"}}, {"species": "Ti(SiMe3)Cl3⁺", "spin": "doublet", "⟨S²⟩_in_ωB97M-V": 0.75, "starts_relaxed": {"by the learned potential": 20, "by DFT": 2}, "in_ωB97X-D3(BJ)": {"parts": [{"part": "Ti", "count": 1, "Hirshfeld_charge_e": 0.48, "Hirshfeld_spin": 0.94}, {"part": "SiMe3", "count": 1, "distances_Å": {"Ti–Si": 3.155}, "Hirshfeld_charge_e": 0.64, "Hirshfeld_spin": 0.05}, {"part": "Cl", "count": 1, "distances_Å": {"Ti–Cl": 2.404}, "Hirshfeld_charge_e": 0.06, "Hirshfeld_spin": 0.03}, {"part": "Cl", "count": 2, "distances_Å": {"Ti–Cl": 2.163}, "Hirshfeld_charge_e": -0.09, "Hirshfeld_spin": -0.01}], "angles_degrees": {"Cl–Ti–Cl": [111, 128], "Cl–Ti–Si": [43, 115, 117]}, "zero_point_energy_eV": 3.191, "atoms_Å": "Ti 0.000 0.000 0.000; C 0.888 1.393 -1.769; Si 2.134 0.088 -2.321; C 3.862 0.574 -1.938; C 1.752 -0.580 -3.987; H -0.182 1.139 -1.939; H 1.020 2.271 -2.422; H 1.065 1.832 -0.761; H 3.976 0.884 -0.888; H 4.552 -0.263 -2.130; H 4.163 1.415 -2.584; H 2.400 -1.440 -4.217; H 0.703 -0.903 -4.067; H 1.937 0.195 -4.749; Cl 1.640 -1.497 -0.921; Cl -2.003 -0.603 -0.551; Cl 0.672 0.804 1.893"}}, {"species": "Ti(SiMe3)Cl3⁻", "spin": "doublet", "⟨S²⟩_in_ωB97M-V": 0.76, "starts_relaxed": {"by the learned potential": 20, "by DFT": 2}, "in_ωB97X-D3(BJ)": {"parts": [{"part": "Ti", "count": 1, "Hirshfeld_charge_e": 0.21, "Hirshfeld_spin": 0.92}, {"part": "SiMe3", "count": 1, "distances_Å": {"Ti–Si": 2.549}, "Hirshfeld_charge_e": -0.29, "Hirshfeld_spin": 0.01}, {"part": "Cl", "count": 1, "distances_Å": {"Ti–Cl": 2.277}, "Hirshfeld_charge_e": -0.28, "Hirshfeld_spin": 0.01}, {"part": "Cl", "count": 1, "distances_Å": {"Ti–Cl": 2.306}, "Hirshfeld_charge_e": -0.33, "Hirshfeld_spin": 0.04}, {"part": "Cl", "count": 1, "distances_Å": {"Ti–Cl": 2.292}, "Hirshfeld_charge_e": -0.3, "Hirshfeld_spin": 0.03}], "angles_degrees": {"Cl–Ti–Cl": [110, 116, 123], "Cl–Ti–Si": [99, 100, 104]}, "zero_point_energy_eV": 3.114, "atoms_Å": "Ti 0.000 0.000 0.000; C -0.428 3.371 -1.417; Si 0.634 1.817 -1.671; C 2.439 2.399 -1.558; C 0.374 1.298 -3.480; H -1.498 3.130 -1.529; H -0.170 4.162 -2.144; H -0.284 3.775 -0.401; H 2.657 2.781 -0.547; H 3.130 1.562 -1.753; H 2.656 3.203 -2.286; H 1.005 0.428 -3.727; H -0.676 1.006 -3.651; H 0.623 2.117 -4.178; Cl 1.402 -1.641 -0.726; Cl -2.251 -0.346 -0.365; Cl 0.322 1.146 1.958"}}], "notes_on_the_results": {"doubts": ["The methods disagree on the spin of Ti(SiMe3)Cl2⁺: the singlet is lower in r²SCAN-D4, by up to 0.17 eV. The relaxed Ti(SiMe3)Cl2⁺ is taken as the triplet in every method."]}, "run_times": ["ωB97X-D3(BJ) relaxations of a neutral species, with its vibrations, and its single points in four functionals and with spin–orbit coupling, and its ions at that structure, its Hartree–Fock orbitals and its dipole in small fields, in PySCF, 2 runs (16 to 17 atoms): 1,652 to 2,489 s each on 8 vCPUs (AMD EPYC).", "search over the ions' shapes, conformers and spins, with the learned potential OrbMol-v2, 4 runs (4 to 17 atoms): 21 to 77 s each on 4 vCPUs (AMD EPYC).", "ωB97X-D3(BJ) relaxations of a cation, with its vibrations, and its single points in four functionals and with spin–orbit coupling, in PySCF, 2 runs (16 to 17 atoms): 2,046 to 2,092 s each on 8 vCPUs (AMD EPYC).", "ωB97X-D3(BJ) relaxations of an anion, with its vibrations, and its single points in four functionals and with spin–orbit coupling, in PySCF, 2 runs (16 to 17 atoms): 2,178 to 2,650 s each on 8 vCPUs (AMD EPYC, Intel Xeon).", "ωB97X-D3(BJ) relaxations of a neutral species, with its vibrations, and its single points in four functionals and with spin–orbit coupling, and its ions at that structure, its Hartree–Fock orbitals and its dipole in small fields, in PySCF, 3 runs (1 to 13 atoms): 20 to 705 s each on 4 vCPUs (AMD EPYC).", "ωB97X-D3(BJ) relaxations of a cation, with its vibrations, and its single points in four functionals and with spin–orbit coupling, in PySCF, 3 runs (1 to 13 atoms): 14 to 594 s each on 4 vCPUs (AMD EPYC).", "ωB97X-D3(BJ) relaxations of an anion, with its vibrations, and its single points in four functionals and with spin–orbit coupling, in PySCF, 3 runs (1 to 13 atoms): 13 to 838 s each on 4 vCPUs (AMD EPYC).", "search over shapes, conformers and spins, with the learned potential OrbMol-v2 (16 atoms): 22 s on 4 vCPUs (Intel Xeon)."]}